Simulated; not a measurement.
{"formula": "BaZnOS", "space_group": "P3m1", "property": "Bader charges", "method": {"name": "r²SCAN, with Bader's analysis of the density", "program": "our DFT code", "known_error": "In our tests on over 100 crystals, our DFT code's and VASP's mean charges of an element differed by 0.01 e in the median, and by about 0.3 e at most, in perchlorates, where our DFT code's match a calculation with all the electrons."}, "notes": ["A Bader charge is not an oxidation state: in a salt it's usually smaller, and in an alloy it also counts how the atoms share the space.", "Our own script averages the atoms' charges, and gives any maximum of the density on a bond between two like atoms of a non-metal or metalloid to those atoms.", "The remaining notes are on the crystal's structure and ground state.", "The gap in r²SCAN is typically 20 to 30% too narrow, by our tests."], "values": {"mean_charges_e": {"Ba": 1.51, "Zn": 1.02, "O": -1.38, "S": -1.15}, "mean_basin_volumes_Å3": {"Ba": 25.8, "Zn": 13.7, "O": 16.4, "S": 29.9}}, "structure": {"cell": {"a": 4.025, "c": 6.111}, "sites": [["Ba", "1a", 0, 0, 0], ["Zn", "1b", "1/3", "2/3", 0.4648], ["O", "1b", "1/3", "2/3", 0.1555], ["S", "1c", "2/3", "1/3", 0.5975]], "relaxed_in": "r²SCAN", "starting_structure": "a calculated one from the Alexandria database"}, "ground_state": {"method": "r²SCAN", "program": "our DFT code", "energy_above_hull_meV_per_atom": 92, "magnetic_order": "none"}, "notes_on_the_results": {"notes": ["The remaining notes are on the crystal's structure and ground state.", "The crystal lies 92 meV per atom above another structure of this formula, a measured one (COD 4310117) in space group Cmcm."]}, "run_times": {"this_property": ["Our DFT code, r²SCAN single point with Bader charges (4 atoms, 450 k-points): 9 s on 4 vCPUs (AMD EPYC)."]}}